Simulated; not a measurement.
{"material": "amorphous SiO₂/largely crystalline HfO₂ with an oxide layer of 50% Li and 50% Nb", "family": "dipole layers between amorphous silica and largely crystalline hafnia", "design": {"dopant": "Li", "codopant": "Nb", "share": 50}, "added_cations_1e14_per_cm2": {"Li": 3.63, "Nb": 3.63}, "method": "Learned potentials made this structure. NEP89 quenched the two films, and PET-MAD relaxed them, and then, with every mass set to 25 u, melted the middle of the stack at 5000 K, held it at 3200 K for 4.5 ps, cooled it to 1400 K in 9 ps and then to 100 K, and relaxed it. r²SCAN at 500 eV (PAW, Γ point, dipole correction) then relaxed it for up to 12 steps, towards 0.12 eV/Å. Atoms tagged 0 stayed where the potentials put them, and those tagged 2 moved as one body. The undoped stacks' and crystalline oxides' values were calculated beforehand in the DFT code, with the same PAW files. A threshold shift is the vacuum step of a blank, which is the same stack with a layer of HfO₂, less this stack's.", "check_against_measurements": "This method missed its check: for six elements, differences between mean shifts were 0.32 V off, where 0.25 was allowed and predicting no change gives 0.44. That supports a large change's direction, and not its size. The other quantities are unchecked. No measured shift was compared for Li. No measured shift was compared for Nb.", "limits": "There is no silicon channel, gate metal or fixed charge, and the layer was put at the interface by hand. The potentials have no explicit long-range electrostatics. PET-MAD's energies favour large dipoles more than r²SCAN's do, so it probably exaggerates differences between layers. The slab's free faces can set its gap. The melt's height is fixed by an assumed volume for each oxide, which the added thickness mostly repeats.", "note": "This is one small glass. Its step scatters from glass to glass by 0.6 to 1.2 V, depending on the layer, so only the mean of many is a prediction. A state's shares are as the DFT code divides it among the atoms, and another division would give other shares.", "zero_of_the_shifts": "The blank only adds HfO₂ to HfO₂, which should shift nothing, yet its vacuum step lies 0.26 ± 0.05 V from that of the stack with no layer, for an unknown cause. So the zero of these shifts is unsure by about that much, and those from the blank were mostly more negative than the measured ones.", "threshold_shift_of_all_cells_V": {"mean": -0.575, "standard_error": 0.079, "cells": 125, "mean_from_the_stack_with_no_layer": -0.315}, "r2SCAN": {"vacuum_step_hafnia_less_silica_eV": -1.138, "slab_gap_eV": 3.959, "highest_filled_state_shares": {"Si": 0.01, "O": 0.95, "Hf": 0.01, "Li": 0.0, "Nb": 0.03}, "lowest_empty_state_shares": {"Si": 0.01, "O": 0.36, "Hf": 0.02, "Li": 0.01, "Nb": 0.6}, "threshold_shift_V": -0.234, "largest_force_left_eV_per_angstrom": 0.479, "dopants": {"Li": {"effective_coordination_number": 2.88, "oxygen_bond_angstrom": 1.956, "share_of_its_oxygens_on_Si": 0.31, "share_of_its_oxygens_on_Hf": 0.62}, "Nb": {"effective_coordination_number": 4.4, "oxygen_bond_angstrom": 1.891, "share_of_its_oxygens_on_Si": 0.41, "share_of_its_oxygens_on_Hf": 0.47}}, "Si_O_Si_bridges": 42, "oxygens_on_one_Si": 12, "O_O_bonds": 0}, "structure_from_the_learned_potentials": {"cell_angstrom": [10.5, 10.5, 29.0], "elements": "Si Si Si O Si O Si O O O O Si Si Si Si O O Si O Si Si O O Si O Si O O Si O O Si O Si O Si Si O Si Si Si O O O O O O O O Si O O O O Si O O O O O O O O O O O O O O O O O O Hf Hf O O O O O O O O O Hf O O O O O O O O Hf O O O Hf O Hf O O Hf O Hf Hf Hf O O O Hf O O Hf Hf O O Hf O O Hf Hf O O O Hf Hf O O Hf Hf O Hf O O O O Hf Hf O O Hf O O Li O Li O Nb O O Nb O Li O O Li O Nb O O O Nb O", "tags": "10111100011101110101110110100110100001000111000001010100100100000101011121111211211122212221211122121122112222222211222211212111121121211212122111111111111111111111", "positions_angstrom": [[2.912, 7.457, 12.564], [4.583, 10.281, 6.39], [4.617, 6.227, 10.702], [1.632, 3.812, 13.598], [9.956, 10.178, 10.876], [8.34, 3.973, 10.335], [7.96, 3.932, 8.776], [3.571, 0.845, 5.632], [2.392, 4.998, 7.894], [1.947, 6.165, 12.347], [5.825, 6.928, 9.912], [8.102, 3.422, 16.072], [2.43, 1.911, 6.149], [2.393, 10.432, 11.448], [4.275, 3.258, 10.727], [3.122, 0.582, 10.147], [4.439, 0.126, 7.993], [1.633, 4.558, 12.146], [9.932, 1.533, 7.649], [9.09, 5.018, 11.326], [4.254, 1.542, 13.307], [4.411, 6.943, 12.136], [4.771, 2.489, 9.171], [6.179, 0.075, 15.14], [9.002, 4.839, 16.024], [3.667, 1.329, 8.795], [3.225, 6.429, 9.914], [2.744, 3.464, 5.721], [8.448, 7.494, 6.947], [9.03, 2.152, 15.779], [5.357, 0.458, 13.774], [3.612, 7.319, 6.677], [3.116, 7.796, 14.132], [7.721, 10.218, 6.209], [0.664, 5.128, 6.028], [2.115, 6.365, 8.726], [6.062, 6.389, 8.416], [9.022, 9.69, 12.077], [2.249, 4.91, 6.269], [8.604, 1.15, 8.502], [9.87, 1.815, 6.045], [2.689, 3.722, 11.12], [10.475, 8.801, 10.214], [9.037, 6.529, 10.663], [9.361, 3.34, 5.707], [0.924, 1.578, 5.58], [7.606, 2.42, 8.317], [9.434, 7.773, 8.225], [8.337, 8.736, 5.907], [9.984, 7.374, 9.664], [4.711, 6.505, 7.556], [5.047, 4.668, 10.768], [7.852, 10.403, 7.821], [8.218, 5.05, 12.656], [9.651, 4.77, 6.451], [9.295, 4.494, 8.024], [0.719, 6.375, 9.451], [6.132, 10.405, 5.863], [3.072, 6.178, 5.621], [6.564, 6.518, 14.983], [4.128, 8.732, 6.091], [7.008, 7.414, 7.641], [8.808, 6.131, 6.117], [6.715, 4.896, 8.405], [2.352, 7.602, 7.687], [2.546, 8.827, 11.727], [8.712, 0.802, 5.465], [7.766, 10.264, 14.765], [2.51, 1.845, 7.776], [9.09, 0.707, 9.975], [6.758, 8.366, 12.976], [0.123, 4.477, 11.546], [8.63, 1.78, 23.461], [3.186, 6.858, 19.416], [8.438, 0.19, 19.421], [1.898, 8.606, 16.412], [9.593, 0.28, 17.785], [8.6, 3.531, 21.507], [6.718, 10.255, 18.459], [7.264, 1.911, 19.593], [0.946, 8.766, 23.535], [4.207, 8.757, 19.711], [10.049, 3.533, 18.084], [9.599, 6.934, 17.783], [4.755, 5.268, 21.991], [8.634, 8.773, 23.471], [8.597, 0.02, 21.515], [9.823, 5.328, 19.868], [5.874, 3.522, 21.695], [3.384, 1.773, 23.473], [8.603, 7.031, 21.505], [4.56, 1.742, 19.859], [0.63, 7.025, 21.706], [3.339, 3.542, 19.242], [7.392, 3.262, 17.526], [2.069, 1.951, 19.527], [3.386, 8.764, 23.461], [7.344, 7.022, 23.087], [1.446, 10.188, 18.613], [10.01, 5.277, 21.992], [6.734, 7.57, 18.455], [7.311, 5.155, 19.443], [7.339, 3.526, 23.087], [3.351, 7.002, 21.513], [8.339, 6.877, 19.366], [3.164, 0.173, 19.452], [10.01, 8.772, 22.004], [3.345, 0.025, 21.516], [3.346, 3.513, 21.507], [3.384, 5.26, 23.467], [10.011, 1.774, 21.999], [0.944, 1.775, 23.529], [0.941, 5.274, 23.525], [7.342, 0.024, 23.095], [5.434, 8.858, 17.79], [4.19, 0.177, 17.746], [0.622, 3.524, 21.709], [2.095, 0.02, 23.105], [6.195, 8.77, 23.519], [0.624, 0.022, 21.721], [8.46, 3.556, 19.388], [2.66, 3.825, 15.41], [6.189, 5.273, 23.516], [4.0, 7.191, 17.479], [8.631, 5.281, 23.458], [0.46, 5.378, 18.057], [5.847, 1.774, 18.061], [9.89, 9.115, 15.863], [4.706, 3.42, 17.831], [2.094, 7.016, 23.098], [0.19, 8.776, 17.732], [2.032, 5.102, 19.307], [4.754, 1.774, 21.997], [1.412, 7.374, 18.694], [6.192, 1.779, 23.52], [2.021, 3.376, 17.312], [9.421, 8.816, 19.688], [4.762, 8.768, 21.994], [0.64, 1.791, 18.135], [5.87, 0.023, 21.71], [9.818, 1.732, 19.89], [2.094, 3.52, 23.096], [5.876, 7.018, 21.696], [4.477, 5.296, 19.84], [5.39, 7.557, 13.973], [1.083, 1.058, 16.253], [1.126, 1.783, 13.092], [1.419, 5.816, 16.216], [9.907, 0.479, 15.485], [6.17, 1.29, 16.16], [3.761, 5.392, 15.296], [7.967, 5.585, 14.5], [3.763, 2.4, 14.573], [5.807, 5.059, 18.335], [4.769, 2.331, 11.964], [9.134, 7.168, 14.02], [2.638, 10.402, 16.407], [2.899, 0.74, 12.773], [2.806, 7.043, 15.919], [7.138, 3.802, 14.839], [10.442, 0.601, 13.812], [5.556, 9.201, 15.79], [8.328, 8.789, 13.571], [0.844, 0.409, 11.304]]}, "structure_after_r2SCAN": {"cell_angstrom": [10.5, 10.5, 29.0], "elements": "Si Si Si O Si O Si O O O O Si Si Si Si O O Si O Si Si O O Si O Si O O Si O O Si O Si O Si Si O Si Si Si O O O O O O O O Si O O O O Si O O O O O O O O O O O O O O O O O O Hf Hf O O O O O O O O O Hf O O O O O O O O Hf O O O Hf O Hf O O Hf O Hf Hf Hf O O O Hf O O Hf Hf O O Hf O O Hf Hf O O O Hf Hf O O Hf Hf O Hf O O O O Hf Hf O O Hf O O Li O Li O Nb O O Nb O Li O O Li O Nb O O O Nb O", "tags": "10111100011101110101110110100110100001000111000001010100100100000101011121111211211122212221211122121122112222222211222211212111121121211212122111111111111111111111", "positions_angstrom": [[2.885, 7.536, 12.499], [4.583, 10.281, 6.39], [4.611, 6.278, 10.699], [1.686, 3.912, 13.583], [9.917, 10.187, 10.909], [8.358, 3.954, 10.327], [7.96, 3.932, 8.776], [3.571, 0.845, 5.632], [2.392, 4.998, 7.894], [1.904, 6.256, 12.294], [5.829, 6.955, 9.904], [7.915, 3.66, 16.105], [2.43, 1.911, 6.149], [2.344, 10.482, 11.425], [4.214, 3.321, 10.687], [3.08, 0.62, 10.134], [4.439, 0.126, 7.993], [1.605, 4.645, 12.138], [9.932, 1.533, 7.649], [9.038, 5.055, 11.304], [4.15, 1.615, 13.262], [4.387, 7.017, 12.116], [4.771, 2.489, 9.171], [6.033, 0.23, 15.059], [8.745, 5.105, 16.076], [3.667, 1.329, 8.795], [3.226, 6.464, 9.9], [2.744, 3.464, 5.721], [8.448, 7.494, 6.947], [8.931, 2.418, 16.127], [5.253, 0.521, 13.659], [3.612, 7.319, 6.677], [2.988, 7.964, 14.05], [7.721, 10.218, 6.209], [0.664, 5.128, 6.028], [2.115, 6.365, 8.726], [6.062, 6.389, 8.416], [9.097, 9.676, 12.18], [2.249, 4.91, 6.269], [8.604, 1.15, 8.502], [9.87, 1.815, 6.045], [2.623, 3.807, 11.063], [10.447, 8.829, 10.216], [9.012, 6.546, 10.614], [9.361, 3.34, 5.707], [0.924, 1.578, 5.58], [7.606, 2.42, 8.317], [9.434, 7.773, 8.225], [8.337, 8.736, 5.907], [9.988, 7.394, 9.661], [4.711, 6.505, 7.556], [5.015, 4.712, 10.756], [7.852, 10.403, 7.821], [8.036, 5.182, 12.533], [9.651, 4.77, 6.451], [9.295, 4.494, 8.024], [0.722, 6.391, 9.456], [6.132, 10.405, 5.863], [3.072, 6.178, 5.621], [6.25, 6.447, 14.856], [4.128, 8.732, 6.091], [7.008, 7.414, 7.641], [8.808, 6.131, 6.117], [6.715, 4.896, 8.405], [2.352, 7.602, 7.687], [2.522, 8.882, 11.631], [8.712, 0.802, 5.465], [7.62, 10.543, 14.695], [2.51, 1.845, 7.776], [9.048, 0.696, 9.989], [6.738, 8.504, 13.215], [0.06, 4.544, 11.621], [8.085, 2.087, 23.265], [2.657, 7.115, 19.231], [7.985, 0.42, 19.218], [1.603, 8.883, 16.19], [9.12, 0.317, 17.537], [8.055, 3.837, 21.311], [6.186, 10.542, 18.394], [6.794, 2.203, 19.383], [0.4, 9.073, 23.339], [3.689, 9.058, 19.538], [9.65, 3.868, 18.099], [9.097, 7.39, 17.523], [4.209, 5.575, 21.795], [8.088, 9.079, 23.275], [8.052, 0.326, 21.319], [9.336, 5.735, 19.659], [5.329, 3.828, 21.499], [2.839, 2.079, 23.277], [8.057, 7.337, 21.31], [4.061, 2.077, 19.629], [0.084, 7.331, 21.51], [2.799, 3.807, 18.972], [6.926, 3.598, 17.365], [1.544, 2.234, 19.308], [2.84, 9.07, 23.265], [6.798, 7.328, 22.892], [0.969, 10.455, 18.444], [9.465, 5.583, 21.796], [6.238, 7.853, 18.336], [6.847, 5.487, 19.251], [6.793, 3.832, 22.891], [2.806, 7.308, 21.317], [7.9, 7.237, 19.191], [2.676, 0.477, 19.247], [9.465, 9.078, 21.808], [2.799, 0.332, 21.32], [2.8, 3.819, 21.312], [2.838, 5.566, 23.271], [9.465, 2.08, 21.804], [0.398, 2.081, 23.334], [0.395, 5.581, 23.329], [6.796, 0.33, 22.899], [4.96, 9.128, 17.688], [3.728, 0.458, 17.533], [0.077, 3.83, 21.513], [1.55, 0.326, 22.909], [5.649, 9.076, 23.323], [0.078, 0.328, 21.525], [7.957, 3.882, 19.237], [2.663, 3.872, 15.457], [5.644, 5.579, 23.321], [3.571, 7.448, 17.367], [8.085, 5.587, 23.262], [-0.138, 5.746, 17.748], [5.392, 2.038, 17.878], [9.704, 9.422, 15.316], [4.084, 3.608, 17.416], [1.548, 7.322, 22.902], [-0.129, 9.086, 17.366], [1.543, 5.377, 18.905], [4.208, 2.08, 21.801], [0.916, 7.675, 18.465], [5.646, 2.085, 23.324], [1.511, 3.462, 17.051], [8.905, 9.097, 19.632], [4.216, 9.074, 21.799], [0.104, 2.039, 17.889], [5.324, 0.329, 21.515], [9.322, 1.944, 19.656], [1.549, 3.826, 22.9], [5.33, 7.325, 21.5], [3.949, 5.539, 19.617], [5.29, 7.888, 14.23], [0.717, 1.12, 16.047], [1.034, 1.994, 12.886], [1.002, 6.1, 16.027], [9.562, 0.88, 15.172], [5.944, 1.46, 16.065], [3.483, 5.616, 15.331], [7.73, 5.672, 14.36], [3.705, 2.439, 14.561], [5.352, 5.481, 18.114], [4.67, 2.408, 11.938], [9.003, 7.155, 14.138], [2.333, 10.651, 16.154], [2.794, 0.81, 12.754], [2.439, 7.222, 15.779], [7.187, 3.804, 14.695], [9.94, 1.446, 13.561], [5.398, 9.367, 15.713], [8.365, 8.87, 13.716], [0.791, 0.449, 11.328]]}, "run_times": ["melt and quench of 2 cells with the learned potential PET-MAD, 64 runs (164 atoms): 2,127 to 5,883 s each on 4 vCPUs (AMD EPYC, Intel Xeon).", "r²SCAN relaxation, 125 runs (164 atoms): 100 to 627 s each on 16 vCPUs (AMD EPYC, Intel Xeon).", "HSE06 single point, 4 runs (164 atoms): 667 to 823 s each on 16 vCPUs (AMD EPYC, Intel Xeon)."]}